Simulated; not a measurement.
{"film": "amorphous SiBCN with 8% H", "guest": "Ga", "charge": "+1", "method": "Plane-wave PAW DFT in our DFT code, at Γ, in fixed periodic cells with one added atom of the guest. Many starts were proposed by a learned potential, and r²SCAN found every structure here, with a cutoff of 330 eV, coarse grids and a held total spin. Energies are single points at those structures, with a free spin and the program's search for lower electronic states, in r²SCAN, r²SCAN+rVV10 and PBEsol at 570 eV, and in HSE06 and DD-PBE0 at 510 eV. (The cutoffs are smooth, and the program's warnings quote their upper ends, 10% higher.) Another method may prefer another site, spin or path than r²SCAN's. DD-PBE0 is PBE0 with 1/ε∞ of exact exchange, here 0.27. A full shell with a wide gap was tested for a magnetic state only in r²SCAN. There is no spin–orbit coupling, and no thermal or zero-point term. A cell's highest filled and lowest empty Kohn–Sham levels are given where they lie at the guest, shifted for its images, which can put them outside the gap.", "cells": "The film is modelled by 5 periodic cells, with no surface, which were chosen from 12 for a low energy and a wide gap. Each was built from chosen groups, with no dangling bond, by Wooten, Winer and Weaire's bond switching on our own rough springs, at a chosen 2.3 g/cm³, so its chemistry is assumed, and a deposited film has more defects. The learned potential PET-MAD-S 1.6 then relaxed each, with or without a brief anneal, and kept whichever of 20 or more local disturbances lowered it, and r²SCAN+rVV10 relaxed it to zero stress. This record uses 3 of them. Once relaxed, the first has a threefold Si, a twofold B and two threefold C, and the second a twofold N.", "check_against_measurements": "This film and charge haven't been checked. In the method's main check, which it missed, singly charged ions' barriers in SiO₂ and As₂Se₃ were about a quarter too low. Six looser comparisons were from 56% too low to 31% too high, and four disputed or doubtful measurements were missed by factors of 2 to 9.", "known_errors": "Cells' barriers scatter by a median 21% of their mean. A missed chain leaves a barrier too high, and a missed site too low. Searched twice as hard from another seed, 11 barriers under 2.8 eV moved by a mean of 7% (37% at worst). Higher ones are usually too high: 11 moved by a mean of 12% (39% at worst), mostly downwards. The RPA, at r²SCAN's structures, differed from 113 full shells' barriers by a mean of 4%, and VASP's r²SCAN from 14 barriers by 1%. In cells four times as large, 9 barriers at charge +1 moved by a mean of 1.4%, and 3 other saddles weren't found again. Real films have rarer and deeper traps, and other defects, than a few small cells do.", "film_alone": {"atoms_in_a_cell": {"Si": 28, "B": 24, "N": 54, "C": 8, "H": 10}, "density_g_per_cm3": 2.4, "r²SCAN_permittivity_at_Γ_as_a_median_of_three_cells": {"static": 6.78, "optical": 3.76}, "gap_at_Γ_eV": {"r²SCAN": 2.57, "r²SCAN+rVV10": 2.55, "PBEsol": 2.1, "HSE06": 3.32, "DD-PBE0": 4.23}, "flaws_summed_over_these_cells": {"Si with 3 bonds": 1, "Si with 5 bonds": 1, "B with 2 bonds": 1, "N with 4 bonds": 4, "C with 3 bonds": 2, "N with 2 bonds": 1, "B with 4 bonds": 2}}, "definitions": "A cell's barrier is the highest top on the lowest chain of hops found that takes the guest from its lowest site to a site at least 10 Å away, and counts from the lowest site. The search, in r²SCAN, pulled the guest from the low sites in many directions, ran elastic bands between some of them, converged the saddles that mattered, and relaxed to both sides of each. The other methods were run only at the first site and r²SCAN's one or two highest tops, so they can miss their own highest. It's that atom's own barrier, with no field and no other defect. The charge is the whole cell's, and the barrier has no correction for its images. The film's strain energy is that of its atoms as they stand, with the guest taken away, over the untouched film. Its lasting change compares the last site with the first, each emptied and relaxed. Two of the film's atoms count as bonded up to 0.33 Å over their covalent radii's sum, unless both are Si, Ge, B or P and they share two or more N, O or C neighbours. A bond is listed as broken or made only if their distance also changes by over 0.5 Å, and a metal's contacts with metals, Si or Ge aren't listed.", "this_charge's_mean_energy_over_the_stablest_at_mid-gap_eV": {"r²SCAN": 0.0, "HSE06": 0.0}, "mean_barrier_eV": {"r²SCAN": 1.85, "r²SCAN+rVV10": 1.83, "PBEsol": 1.58, "HSE06": 1.87, "DD-PBE0": 1.91}, "methods_spread_percent_of_r²SCAN's": 18, "methods_agree_on_the_cells'_order": true, "rates": {"about": "log₁₀ of the rate a second of such a move, from each method's mean barrier, with an assumed prefactor of 10¹³ a second, no field, and the film and the charge unchanged. An error of 0.2 eV is 1.5 powers of ten at 400 °C.", "100 °C": {"r²SCAN": -12.0, "r²SCAN+rVV10": -11.7, "PBEsol": -8.3, "HSE06": -12.3, "DD-PBE0": -12.8, "r²SCAN's_slowest_and_fastest_cells": [-31.2, 1.0]}, "400 °C": {"r²SCAN": -0.9, "r²SCAN+rVV10": -0.7, "PBEsol": 1.2, "HSE06": -1.0, "DD-PBE0": -1.3, "r²SCAN's_slowest_and_fastest_cells": [-11.5, 6.4]}}, "by_cell": {"cell 1": {"search": "8 paths that a learned potential proposed, 1125 pulls (287 of them drawing together atoms of the film that had lost a bond) and 25 bands met 211 sites and 78 converged saddles, in 44,271 force calls, of which the last 14,838 gained little or nothing.", "barrier_eV": {"r²SCAN": 3.27, "r²SCAN+rVV10": 3.2, "PBEsol": 2.78, "HSE06": 3.55, "DD-PBE0": 3.66}, "r²SCAN": {"lowest_site": {"film's_bonds_changed": {"broken": {"Si–N": 2, "Si–C": 1, "B–C": 1}, "made": {"Si–C": 2, "Si–N": 1, "B–N": 1}}, "neighbours_Å": "N 1.93, N 2.03, C 2.04, Si 2.34", "guest's_Bader_charge_e": 1.2, "cell's_moment_μB": 0, "film's_strain_energy_eV": 3.55, "atoms_within_3.6_Å_of_the_guest_xyz": "N 0.07 -1.04 -1.63; N 0.79 -1.52 1.09; C -1.89 0.47 0.63; Si 1.17 1.99 0.40; B -2.36 -1.01 0.65; B 1.47 -0.92 2.28; B -0.22 -2.60 1.22; Si -1.04 -2.33 -1.39; B 1.27 -1.69 -2.03; B 1.85 -2.32 0.35; N -2.41 -1.76 -0.63; N 2.38 0.06 1.96; H 3.14 0.35 0.10; N -0.10 3.09 0.89; N 1.85 2.43 -1.08; Si -2.89 1.33 -0.87; N -0.51 -3.32 0.01; N 2.13 -2.37 -1.07; Si -2.11 1.60 2.30"}, "highest_top": {"distance_from_the_lowest_site_Å": 2.4, "film's_bonds_changed_since_then": {"broken": {"Si–N": 3, "Si–C": 2}, "made": {"Si–N": 6, "Si–C": 1}}, "neighbours_Å": "Si 2.42, B 2.48, Si 2.74", "guest's_Bader_charge_e": 0.62, "cell's_moment_μB": 0, "film's_strain_energy_eV": 0.24, "atoms_within_3.6_Å_of_the_guest_xyz": "Si -2.07 1.00 -0.76; B 1.60 -1.89 0.04; H 1.23 0.12 2.20; N 0.90 0.30 -2.37; N -1.36 -1.46 1.76; N -0.71 2.26 -1.22; Si 2.26 0.24 -1.54; N 2.59 -0.89 -0.29; B 0.34 1.92 1.98; B -2.40 -1.24 0.69; N 1.59 1.05 2.06; H 2.37 1.53 0.43; N 1.00 -2.50 -1.12; C -1.93 -0.25 -2.22; C -1.01 1.39 2.41; N -2.97 0.09 0.43; N 1.37 -2.29 1.44; N 2.36 1.84 -0.57; Si 0.65 3.00 -0.50; Si -0.25 -2.80 1.69; Si -1.13 -0.28 3.07; Si -0.34 -0.23 -3.33; B -2.32 -1.75 -1.83; N 0.40 3.21 1.21; B -0.10 -3.42 -1.02"}, "hops": [{"top_eV": 2.97, "top_is": "the highest point of a pull or a band, as no saddle converged", "neighbours_at_the_top_Å": "C 1.86, Si 2.15, N 2.16", "next_site_eV": 1.05, "neighbours_there_Å": "N 1.97, N 1.99, C 2.00, Si 2.28", "guest_moves_Å": 1.9, "film's_largest_move_Å": 3.1, "lesser_sites_passed": 8}, {"top_eV": 3.27, "neighbours_at_the_top_Å": "Si 2.42, B 2.48, Si 2.74", "next_site_eV": 0.59, "neighbours_there_Å": "N 1.91, C 2.00, N 2.12, Si 2.31", "guest_moves_Å": 2.2, "film's_largest_move_Å": 2.3, "lesser_sites_passed": 4}, {"top_eV": 3.05, "top_is": "the highest point of a pull or a band, as no saddle converged", "neighbours_at_the_top_Å": "N 1.90, N 1.99, C 2.14, N 2.14", "next_site_eV": 2.19, "neighbours_there_Å": "N 1.91, N 2.01, N 2.13, N 2.19, C 2.21, Si 2.60", "guest_moves_Å": 1.9, "film's_largest_move_Å": 1.4, "lesser_sites_passed": 3}, {"top_eV": 3.2, "neighbours_at_the_top_Å": "N 1.89, N 1.99, C 2.05, N 2.19", "next_site_eV": 0.72, "neighbours_there_Å": "N 1.94, N 2.04, C 2.15, N 2.23, N 2.28, N 2.32", "guest_moves_Å": 0.9, "film's_largest_move_Å": 2.2, "lesser_sites_passed": 2}, {"top_eV": 1.7, "neighbours_at_the_top_Å": "N 1.90, N 2.00, N 2.04, N 2.07, N 2.39, C 2.48", "next_site_eV": -0.01, "neighbours_there_Å": "N 1.77, N 2.08, Si 2.27", "guest_moves_Å": 2.5, "film's_largest_move_Å": 0.7, "lesser_sites_passed": 2}, {"top_eV": 2.55, "neighbours_at_the_top_Å": "N 2.27, N 2.36", "next_site_eV": 0.82, "neighbours_there_Å": "N 2.17", "guest_moves_Å": 8.9, "film's_largest_move_Å": 1.4, "lesser_sites_passed": 2}], "film's_bonds_changed_at_the_end": {"broken": {"Si–N": 4, "Si–C": 2}, "made": {"Si–N": 5, "Si–C": 1, "Si–Si": 1, "B–C": 1, "C–N": 1}}, "lasting_change_in_the_film_eV": -2.51}}, "cell 2": {"search": "201 pulls and 12 bands met 59 sites and 20 converged saddles, in 6,856 force calls, of which the last 3,773 gained little or nothing.", "barrier_eV": {"r²SCAN": 0.89, "r²SCAN+rVV10": 0.9, "PBEsol": 0.91, "HSE06": 0.76, "DD-PBE0": 0.76}, "r²SCAN": {"lowest_site": {"film's_bonds_changed": {"broken": {"Si–N": 2, "B–C": 1, "B–N": 2}, "made": {"Si–N": 1, "B–N": 3}}, "neighbours_Å": "N 1.91, N 2.15, B 2.15, B 2.65", "guest's_Bader_charge_e": 1.1, "cell's_moment_μB": 0, "film's_strain_energy_eV": 0.94, "atoms_within_3.6_Å_of_the_guest_xyz": "N -0.36 -1.87 -0.14; N 0.88 -0.10 1.96; B 0.84 1.97 -0.22; N 1.90 1.43 -1.03; B -2.11 0.51 1.52; H -0.86 1.94 -1.87; N -1.34 1.58 2.16; B 0.48 -2.88 -0.77; B 2.33 0.01 1.97; Si -1.57 -2.50 0.91; N -1.66 1.45 -2.25; C -2.16 -1.02 2.12; N -3.01 1.03 0.45; Si 0.05 0.96 3.08; Si 1.28 -1.92 2.31; N 0.94 3.17 0.52; N 1.47 -0.87 -2.90; N 1.95 -2.63 -0.80; Si 2.18 0.71 -2.70"}, "highest_top": {"distance_from_the_lowest_site_Å": 7.1, "film's_bonds_changed_since_then": {"made": {"Si–N": 1}}, "neighbours_Å": "N 2.49", "guest's_Bader_charge_e": 0.72, "cell's_moment_μB": 0, "film's_strain_energy_eV": -0.98, "atoms_within_3.6_Å_of_the_guest_xyz": "N 0.86 -2.12 -0.96; H -0.17 -1.47 2.05; H 0.25 -1.92 -1.77; N 2.02 1.25 1.67; N -0.96 -1.08 2.52; H -2.08 1.81 -0.94; N -1.98 1.23 -1.77; N 2.78 0.13 -1.01; B 1.38 0.50 2.84; B -0.92 1.45 -2.71; Si 2.49 -1.54 -1.56; H 2.75 0.85 -1.73; Si 3.30 0.48 0.65; N -2.64 -2.31 0.64"}, "hops": [{"top_eV": 0.82, "neighbours_at_the_top_Å": "N 2.08", "next_site_eV": 0.29, "neighbours_there_Å": "N 2.01", "guest_moves_Å": 2.9, "film's_largest_move_Å": 1.1, "lesser_sites_passed": 2}, {"top_eV": 0.87, "neighbours_at_the_top_Å": "N 2.29", "next_site_eV": 0.77, "neighbours_there_Å": "N 2.38", "guest_moves_Å": 4.7, "film's_largest_move_Å": 1.5, "lesser_sites_passed": 4}, {"top_eV": 0.89, "neighbours_at_the_top_Å": "N 2.49", "next_site_eV": 0.16, "neighbours_there_Å": "N 2.22, N 2.46", "guest_moves_Å": 4.2, "film's_largest_move_Å": 1.4, "lesser_sites_passed": 1}, {"top_eV": 0.48, "neighbours_at_the_top_Å": "N 2.18", "next_site_eV": 0.29, "neighbours_there_Å": "N 2.23, N 2.30", "guest_moves_Å": 2.7, "film's_largest_move_Å": 0.9}, {"top_eV": 0.76, "neighbours_at_the_top_Å": "N 2.45, N 2.50", "next_site_eV": 0.67, "neighbours_there_Å": "none (the nearest is N at 2.54)", "guest_moves_Å": 2.8, "film's_largest_move_Å": 0.4}], "film's_bonds_changed_at_the_end": {"made": {"Si–N": 1}}, "lasting_change_in_the_film_eV": -0.13}}, "cell 3": {"search": "141 pulls and 7 bands met 41 sites and 13 converged saddles, in 5,194 force calls, of which the last 3,974 gained little or nothing.", "barrier_eV": {"r²SCAN": 1.39, "r²SCAN+rVV10": 1.38, "PBEsol": 1.04, "HSE06": 1.31, "DD-PBE0": 1.32}, "r²SCAN": {"lowest_site": {"film's_bonds_changed": {"broken": {"B–N": 1}}, "neighbours_Å": "N 2.03", "guest's_Bader_charge_e": 0.66, "cell's_moment_μB": 0, "film's_strain_energy_eV": 0.74, "atoms_within_3.6_Å_of_the_guest_xyz": "N -1.41 -1.20 0.84; N -1.45 2.11 0.17; B -0.82 -2.52 0.96; H 1.63 0.59 2.38; H -1.05 -2.75 -1.07; Si -3.00 -0.79 1.21; N -0.74 -3.27 -0.26; H 0.92 3.12 -0.91; Si -2.74 1.82 -1.06; Si -2.64 1.72 1.43; B -0.78 3.44 0.30; N -3.53 0.68 0.12"}, "highest_top": {"distance_from_the_lowest_site_Å": 2.2, "film's_bonds_changed_since_then": {"made": {"B–N": 1}}, "neighbours_Å": "N 2.30", "guest's_Bader_charge_e": 0.71, "cell's_moment_μB": 0, "film's_strain_energy_eV": 1.17, "atoms_within_3.6_Å_of_the_guest_xyz": "N 1.97 -0.56 1.06; N 1.06 2.13 0.98; H -1.45 1.40 1.62; H 0.85 2.53 0.07; B -2.39 -1.56 -0.08; N -1.63 -2.28 0.92; Si 2.54 1.23 0.89; B -0.33 -2.88 0.70; N -3.00 -0.35 0.30; B 1.69 -1.62 2.15; N -1.90 0.96 2.42; N 3.09 0.82 -0.65; Si 3.15 -0.89 -0.27; H 1.74 -2.36 -1.59; N 2.44 -1.64 -1.68; C 0.69 -2.85 1.96; N -2.47 -2.13 -1.41"}, "hops": [{"top_eV": 0.89, "neighbours_at_the_top_Å": "none (the nearest is H at 2.41)", "next_site_eV": 0.64, "neighbours_there_Å": "N 2.35", "guest_moves_Å": 2.4, "film's_largest_move_Å": 0.8}, {"top_eV": 1.39, "neighbours_at_the_top_Å": "N 2.30", "next_site_eV": 0.65, "neighbours_there_Å": "N 2.12, B 2.46", "guest_moves_Å": 4.2, "film's_largest_move_Å": 1.8, "lesser_sites_passed": 1}, {"top_eV": 1.0, "neighbours_at_the_top_Å": "N 2.29", "next_site_eV": 0.84, "neighbours_there_Å": "N 2.25", "guest_moves_Å": 2.4, "film's_largest_move_Å": 1.8}, {"top_eV": 1.19, "neighbours_at_the_top_Å": "B 2.60", "next_site_eV": 0.51, "neighbours_there_Å": "N 2.20, N 2.48", "guest_moves_Å": 3.5, "film's_largest_move_Å": 0.6, "lesser_sites_passed": 1}, {"top_eV": 0.99, "neighbours_at_the_top_Å": "N 2.27", "next_site_eV": 0.48, "neighbours_there_Å": "N 2.27, N 2.43", "guest_moves_Å": 4.7, "film's_largest_move_Å": 0.5}], "film's_bonds_changed_at_the_end": {"broken": {"B–N": 1}, "made": {"B–N": 1}}, "lasting_change_in_the_film_eV": -0.27}}}, "doubts": ["Some of these results are doubtful; see the notes after them."], "notes_on_the_results": {"doubts": ["At the lowest site in cell 1, the guest binds to or undoes a flaw of the cell's own (C with 3 bonds, N with 4 bonds, Si with 3 bonds, Si with 5 bonds), which may hold some of the charge, and may be rarer in a real film.", "At the lowest site in cell 2, the guest binds to or undoes a flaw of the cell's own (N with 2 bonds), which may hold some of the charge, and may be rarer in a real film.", "At the lowest site in cell 3, the guest binds to or undoes a flaw of the cell's own (B with 4 bonds), which may hold some of the charge, and may be rarer in a real film."]}, "run_times": ["further relaxations at one charge, in r²SCAN at the searches' cutoff, in our DFT code, 3 runs (125 atoms): 833 to 1,269 s each on 8 vCPUs (AMD EPYC, Intel Xeon).", "a stretch of the search for hops, in r²SCAN at the searches' cutoff, in our DFT code, 7 runs (125 atoms): 1,708 to 7,844 s each on 16 vCPUs (AMD EPYC, AMD EPYC 9755, Intel Xeon).", "searches for saddles and their ends with a learned potential, and not DFT, 2 runs (125 atoms): 402 to 419 s each on one shared H100.", "saddles from proposed paths, in r²SCAN at the searches' cutoff, in our DFT code (125 atoms): 3,852 s on 8 vCPUs (Intel Xeon).", "a stretch of the search for hops, in r²SCAN at the searches' cutoff, in our DFT code (125 atoms): 3,261 s on one H100.", "bands that could complete a lower chain, in r²SCAN at the searches' cutoff, in our DFT code (125 atoms): 29 s on one H100.", "single points in r²SCAN, with the search for lower states, in our DFT code, 12 runs (124 to 125 atoms): 74 to 1,402 s each on 8 vCPUs (AMD EPYC, Intel Xeon).", "single points in r²SCAN, then r²SCAN+rVV10, then PBEsol, with the search for lower states, in our DFT code, 8 runs (125 atoms): 52 to 229 s each on 8 vCPUs (AMD EPYC, Intel Xeon).", "single points in HSE06, then DD-PBE0, with the search for lower states, in our DFT code, 3 runs (125 atoms): 15 to 20 s each on one H100.", "relaxations of the film with the guest taken out, in r²SCAN at the searches' cutoff, in our DFT code, 3 runs (124 atoms): 288 to 498 s each on 4 vCPUs (Intel Xeon).", "single points in HSE06, then DD-PBE0, with the search for lower states, in our DFT code, 5 runs (125 atoms): 88 to 1,030 s each on 16 vCPUs (AMD EPYC, Intel Xeon)."]}